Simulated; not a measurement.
{"formula": "La4B3C4", "space_group": "P2/m", "property": "relaxed structure and formation energy", "method": {"name": "r²SCAN", "program": "dft", "known_error": "On alloys and other crystals with few anions or none in our tests, it missed measured formation enthalpies by 0.05 eV per atom and volumes by 1.5% on average. Its competing phases and elements may have used any of our builds. Put on one zero, their energies agreed within 0.13 meV per atom in nine of ten, but about one magnetic run in fifty ended in another state."}, "notes": ["A learned potential took the relaxation's first steps, and DFT finished it. No distortion of lower symmetry was looked for, except any that an order of spins or orbitals brings, so the crystal may be unstable against one.", "The hull is built from a list of measured and predicted phases of these elements, in the same method. Most of those were relaxed by a learned potential and then loosely by DFT, which in a few left the potential's cell as it was.", "The states at the Fermi level are averaged over about 0.1 eV.", "A label such as La1 counts that element's sites, in the structure's order.", "The formation energy is relative to double hcp La, α-rhombohedral B and graphite."], "structure": {"cell": {"a": 3.951, "b": 3.895, "c": 12.339, "beta": 98.19}, "sites": [["La", "2m", 0.2853, 0, 0.3459], ["La", "2n", 0.3169, 0.5, 0.8716], ["B", "1a", 0, 0, 0], ["B", "2n", 0.1295, 0.5, 0.5558], ["C", "2m", 0.1602, 0, 0.1149], ["C", "2n", 0.2263, 0.5, 0.6734]], "relaxed_in": "r²SCAN", "before_relaxation": {"source": "a guess, made by putting other elements into another crystal's structure, and relaxing or resizing it with learned potentials", "space_group": "P-1", "cell": {"a": 3.881, "b": 3.895, "c": 12.375, "alpha": 82.34, "beta": 87.08, "gamma": 89.67}, "sites": [["La", "2i", 0.0058, 0.9024, 0.3504], ["La", "2i", 0.4629, 0.5152, 0.8673], ["B", "1a", 0, 0, 0], ["B", "2i", 0.4973, 0.4097, 0.4463], ["C", "2i", 0.0329, 0.9884, 0.1178], ["C", "2i", 0.4936, 0.5991, 0.67]]}}, "values": {"formation_energy_eV_per_atom": -0.448, "energy_above_hull_meV_per_atom": 17, "cohesive_energy_eV_per_atom": 6.33, "band_gap_eV": 0.0, "states_at_fermi_level_per_eV_per_atom": 0.18, "unenhanced_sommerfeld_coefficient_mJ_per_K2_per_mol_of_atoms": 0.42, "density_g_per_cm3": 5.62, "volume_Å3_per_atom": 17.09, "magnetic_order": "none", "dimensions_of_bonding": 3, "is_polar": false, "nearest_neighbours_Å": {"B–C": 1.45, "La–C": 2.42}, "neighbours": {"La1": "5 C (2 at 2.78, 2 at 2.79 and 1 at 2.82 Å), 6 B (2 at 2.92, 2 at 3.13 and 2 at 3.37 Å) and 9 La at 3.83 to 3.95 Å", "La2": "5 C (1 at 2.42, 2 at 2.73 and 2 at 2.83 Å), 2 B at 2.90 Å and 9 La (1 at 3.29 and 8 at 3.83 to 3.95 Å) [2 more B at 3.52 Å]", "B1": "2 C at 1.47 Å (180° apart) and 4 La at 2.90 Å", "B2": "1 C at 1.45 Å, 1 B at 1.59 Å (C–B–B 156°) and 4 La (2 at 2.92 and 2 at 3.13 Å)", "C1": "1 B at 1.47 Å and 5 La (2 at 2.73, 1 at 2.82 and 2 at 2.83 Å)", "C2": "1 B at 1.45 Å and 5 La (1 at 2.42, 2 at 2.78 and 2 at 2.79 Å)"}, "lowest_mixture_of_other_formulas": [{"formula": "LaBC", "space_group": "P2_12_12_1", "share_of_atoms": 0.545, "formation_energy_eV_per_atom": -0.489, "structure_is_from": "the Materials Project"}, {"formula": "La2BC2", "space_group": "C2/m", "share_of_atoms": 0.455, "formation_energy_eV_per_atom": -0.435, "structure_is_from": "OQMD"}], "energy_above_that_mixture_meV_per_atom": 17}, "notes_on_the_results": {"notes": ["The crystal's relaxation began in space group P-1 with 11 atoms in the primitive cell, and ended within 0.03 Å of the higher symmetry of space group P2/m.", "Through its 5 C, each La shares edges with 8 La, and corners with 4 La (La–C–La 170 to 173°). That count leaves out B.", "Another structure of this formula, one built by analogy with a form of Gd₄B₃C₄, in space group P-1, lies 2 meV per atom above the crystal, which counts as a tie, and has nearly the same volume.", "No lower state came from starting with parallel spins."]}, "run_times": {"relaxation_and_ground_state": ["The learned potential PET-MAD, first guess at the structure, which DFT may not use (11 atoms): 13 s on 4 vCPUs (Intel Xeon).", "r²SCAN single point (11 atoms, 48 k-points, spin-polarised): 16 s on 4 vCPUs (AMD EPYC).", "r²SCAN single point, 3 runs (11 atoms, 196 k-points, light settings): from 5 s to 11 s (spin-polarised) on 16 vCPUs (AMD EPYC), summing to 24 s.", "r²SCAN relaxation, 3 runs (11 atoms): from 20 s (224 k-points, 6 steps) to 24 s (480 k-points, 4 steps) on 16 vCPUs (AMD EPYC), summing to 66 s.", "r²SCAN single point with band energies (11 atoms, 270 k-points, bands at 618 k-points): 21 s on 16 vCPUs (AMD EPYC).", "Together these used 32 vCPU-minutes."]}}